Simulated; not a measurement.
{"formula": "Fe2Cu2Al3", "space_group": "Cmmm", "property": "orbital make-up of the electronic states", "method": {"name": "r²SCAN, with Löwdin's projections of the states", "program": "our DFT code", "known_error": "In our tests on 61 crystals, our DFT code and VASP agreed within 0.05 eV on a centre and 1 point on a share nine times in ten, but another choice of orbitals often changes a share by 10 to 60% of itself, and typically moves a centre by 0.1 eV, or by 0.3 for an early metal's d and 0.7 for a metal's p."}, "notes": ["Our DFT code projects the states on free atoms' orbitals, made orthogonal by Löwdin's method, and our own script averages over energy, so counts and shares are approximate.", "A shell's centre is the mean energy of the middle 80% of its filled states, over all its element's atoms, and its marks are the means around their 10% and 90% points. Its count includes its share of the bonds, so a formally empty shell has one too.", "Energies are from the Fermi level, and states are counted down to −12 eV, or −17 for Al 3p. A shell may have gaps between its marks, so its centre is a mean and needn't be a level. Weight in a distant band can pull a mark far out, and the centre too.", "Densities of states are of both spins, and are converged to about 5%, except beside narrow peaks and in dips. Those at the Fermi level are averaged over about 0.1 eV, so beside a steep edge they take in its tail.", "The rest of the states lies in shells that aren't named, such as most elements' outer s, or in no orbital, as between the atoms. Most metals' empty p shells aren't projected on, so their neighbours' counts and shares take in part of that weight.", "The remaining notes are on the crystal's structure and ground state.", "r²SCAN puts the magnetic metals Cr, Fe and Co too low in energy beside many of their compounds, so one that has been made can seem unstable, most of all where that element is among its competing phases.", "r²SCAN can give a metal moments that are too large, or that the real one lacks, and can choose the wrong order."], "caution": "The crystal's structure or ground state is in some doubt; see the notes after the results.", "structure": {"cell": {"a": 3.882, "b": 17.705, "c": 2.608}, "sites": [["Fe", "4i", 0, 0.0689, 0], ["Cu", "4i", 0, 0.2098, 0], ["Al", "2c", 0.5, 0, 0.5], ["Al", "4j", 0, 0.3474, 0.5]], "relaxed_in": "r²SCAN", "starting_structure": "a calculated one from the Alexandria database"}, "values": {"filled_shells": {"Fe 3d": {"electrons_per_atom": 6.8, "centre_eV": -2.78, "lower_mark_eV": -4.7, "upper_mark_eV": -1.0}, "Cu 3d": {"electrons_per_atom": 9.7, "centre_eV": -3.89, "lower_mark_eV": -5.1, "upper_mark_eV": -2.6}, "Al 3p": {"electrons_per_atom": 2.6, "centre_eV": -4.23, "lower_mark_eV": -8.2, "upper_mark_eV": -1.1}}, "states_at_the_fermi_level_per_eV_per_atom": 0.27, "mean_states_per_eV_per_atom_in_ranges_from_the_fermi_level": {"−1.5 to 0 eV": 0.45, "−0.3 to 0 eV": 0.29, "0 to 0.3 eV": 0.28, "0 to 1.5 eV": 0.5}, "shares_at_the_fermi_level_percent": {"Fe 3d": 52, "Al 3p": 27, "Cu 3d": 6, "the rest": 14}, "states_at_the_fermi_level_per_eV_per_atom_of_its_element": {"Fe 3d": 0.49, "Cu 3d": 0.059, "Al 3p": 0.17}}, "ground_state": {"method": "r²SCAN", "program": "our DFT code", "energy_above_hull_meV_per_atom": 46, "magnetic_order": "antiferromagnetic"}, "notes_on_the_results": {"notes": ["Within 1.5 eV of the Fermi level the density of states, per eV and atom and averaged over about 0.1 eV, is highest (0.72) at +1.20 eV. Within 1.5 eV of the Fermi level it is lowest (0.24) at +0.30 eV.", "The remaining notes are on the crystal's structure and ground state.", "The crystal's relaxation moved far from the starting structure."]}, "run_times": {"this_property": ["Our DFT code, r²SCAN single point with density of states (14 atoms, 280 k-points, 1,800-point k-mesh for the density of states, spin-polarised): 53 s on 16 vCPUs (AMD EPYC)."]}}